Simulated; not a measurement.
{"formula": "(O2)ZrF5", "space_group": "Cmmm", "property": "electric field gradients and quadrupole couplings", "method": {"name": "r²SCAN+rVV10", "program": "dft", "known_error": "In our tests on 74 crystals, none a known magnet or with a U, 83 quadrupole couplings lay typically 10% from the measured ones, but small ones can be far off, and in four salts with nearly degenerate d orbitals Fe's Mössbauer splittings were mostly 1.6 to 3 times too large."}, "notes": ["The gradients are for atoms at rest. Vzz is the tensor's principal value of largest size. A coupling is the size of eQVzz/h, for the isotope's tabulated quadrupole moment Q (Stone, IAEA, INDC(NDS)-0833, 2021). A site's number counts its element's sites in the structure's order.", "The gradients are those of the magnetic state, whose order, uneven filling of the orbitals or slight distortion can give a site a gradient or an asymmetry that the structure's symmetry forbids. Where it makes a site's atoms differ, the largest is given. An NQR line leaves out the hyperfine field of that order, which would split it.", "The remaining notes are on the crystal's structure and ground state.", "Where the moments lie on non-metals, the gap in r²SCAN+rVV10 can be far narrower than a hybrid functional's.", "r²SCAN+rVV10 can choose the wrong magnetic order, or give one to a crystal that really has none."], "caution": "The crystal's structure or ground state is in some doubt; see the notes after the results.", "values": {"sites": {"Zr": {"Vzz_1e21_V_per_m2": 1.83, "asymmetry": 0.55, "isotope": "91Zr", "quadrupole_coupling_size_MHz": 7.77, "highest_NQR_line_MHz": 2.22}, "O1": {"Vzz_1e21_V_per_m2": -14.9, "asymmetry": 0.21, "Vzz_axis": "along a", "isotope": "17O", "quadrupole_coupling_size_MHz": 9.23, "highest_NQR_line_MHz": 2.74}, "O2": {"Vzz_1e21_V_per_m2": -14.9, "asymmetry": 0.11, "Vzz_axis": "along a", "isotope": "17O", "quadrupole_coupling_size_MHz": 9.19, "highest_NQR_line_MHz": 2.75}, "F1": {"Vzz_1e21_V_per_m2": 6.58, "asymmetry": 0.39}, "F2": {"Vzz_1e21_V_per_m2": -5.73, "asymmetry": 0.58}, "F3": {"Vzz_1e21_V_per_m2": 5.92, "asymmetry": 0.05}}}, "structure": {"cell": {"a": 6.711, "b": 9.348, "c": 7.079}, "sites": [["Zr", "4i", 0, 0.3074, 0], ["O", "4j", 0, 0.4388, 0.5], ["O", "4k", 0, 0, 0.419], ["F", "4l", 0, 0.5, 0.164], ["F", "8n", 0, 0.2462, 0.2788], ["F", "8p", 0.1981, 0.1312, 0]], "relaxed_in": "r²SCAN+rVV10", "starting_structure": "a calculated one from the Alexandria database"}, "ground_state": {"method": "r²SCAN+rVV10", "program": "dft", "energy_above_hull_meV_per_atom": 67, "magnetic_order": "ferromagnetic", "kind_of_order_is_decided_in_this_method": false}, "notes_on_the_results": {"notes": ["By Löwdin's projections, O1's p orbital along the axis of Vzz holds 1.49 electrons, and the two across it 1.18 each on average; O2's p orbital along the axis of Vzz holds 1.49 electrons, and the two across it 1.19 each on average. These counts move charge from anions to cations, so they compare only between sites with like neighbours, and to about 0.03 electron. In our tests such counts followed large changes of a gradient, but not always those of about 10%.", "The remaining notes are on the crystal's structure and ground state.", "The magnetic order is undecided, since the lowest states are too close to rank with confidence.", "The gap depends on the order: in r²SCAN+rVV10 and on the same k-points, another state, with opposed spins and no net moment, has a gap that is 0.08 eV wider."]}, "run_times": {"this_property": ["r²SCAN+rVV10 single point with electric field gradients (16 atoms, 192 k-points, spin-polarised): 20 s on 16 vCPUs (AMD EPYC).", "r²SCAN+rVV10 single point (16 atoms, 192 k-points, spin-polarised): 22 s on 16 vCPUs (AMD EPYC).", "Together these used 11 vCPU-minutes."]}}